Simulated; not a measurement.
{"step": "SiBr2N(CH3)2* → N(CH3)2* + SiBr2*", "face": "Mo₅Si₃(110)", "about": "Part of a network of reactions for the thermal atomic layer deposition of Mo5Si3 on itself. The slab was cut from the crystal at rev-vdW-DF2's lattice (a = 9.661, c = 4.905 Å), and is 6.8 Å thick, with its lowest 39% of atoms held and Si outermost. In rev-vdW-DF2 it had the lowest surface energy of 18 endings of 3 low-index faces that aren't polar, each in its smallest cell, at chemical potentials midway between those of the film's equilibria with its two neighbouring solids. In rev-vdW-DF2's tests of this slab with Cl, CO and an adatom, a finer k-mesh than the energies' moved an energy of adsorption by up to 0.01 eV (0.7%), a wider cell (where the site was the same) by 0.010 eV (0.5%), and more held layers by 0.11 eV (5.8%), where the percentages are of those energies' mean size.", "method": "Plane-wave PAW DFT in our DFT code. rev-vdW-DF2 made the structures and vibrations, from starts that learned potentials proposed, and r²SCAN+rVV10, optB88-vdW and RPBE are single points on those structures. optB88-vdW is close kin to rev-vdW-DF2, so their agreement shows little, and RPBE has no dispersion, so it binds large fragments too weakly. A star marks what is adsorbed. Each fragment is alone in its cell on a clean face, where a film that grows is crowded and rough. Energies are electronic, with no zero-point energy unless they say so. The slab is Mo30Si24, with its lowest 21 atoms held, in a cell of 1.01 nm² by 25 Å, with a dipole correction. Its k-mesh is 2×2 shifted for structures and 3×3 for energies, which are extrapolated from a Gaussian smearing of 0.2 eV. Each energy had a search for lower electronic states. rev-vdW-DF2's also tested for a magnet, and the other methods have spin only where it found one. Wavenumbers are with the slab held still, so by the reduced mass the stretch of a bond to one of its atoms is too low, by up to about half where that atom is much the lighter. Reactants and products are each at their lowest found, and apart, from runs that aren't among those timed here. Atoms count as bonded within 1.22 times the sum of their covalent radii plus 0.1 Å, and hollows of different stacking aren't told apart.", "search": "The learned potential PET-MAD began 18 scans and 40 guesses with the bonds half made, and refined the lowest, which it also tried at 24 other places. Another learned potential climbed from 32 copies of the lowest tops. DFT tried 1 of the lowest paths, and a lower one may exist. Moves between sites and conformers are taken to be faster than the step. One calculator jumped between all these structures, which is the likely cause of any warning on its trajectory's energy.", "known_errors": ["Against 15 barriers of small molecules on Ru, Rh, Ir and NiAl, derived from measurements (three are those of functionals that match molecular beams, one of them RPBE), the mean absolute error was 0.41 eV (46% of the mean size) in rev-vdW-DF2, 0.50 (55%) in r²SCAN+rVV10, 0.35 (39%) in optB88-vdW and 0.16 (18%) in RPBE. On average rev-vdW-DF2 put the 7 from the gas 0.56 eV (77%) too low, the 5 splittings on the surface 0.29 eV (31%) too low and the 3 recombinations 0.28 eV (22%) too high. In rev-vdW-DF2, 29 differences between them of over 0.2 eV (0.87 on average) were 58% off, and 86% had the right sign. So rev-vdW-DF2 missed our pass mark (0.2 eV and 25%, with differences under 50% off and 85% right in sign). RPBE met it. Trends between faces are barely tested. No measured case had a halogen, a precursor or a large ligand, or was on Mo or a silicide.", "A random 162 steps were searched again on PET-MAD alone, about three times as hard and from another seed. In rev-vdW-DF2 its top was over 0.1 eV lower (about 14% of a typical barrier) in 24, and that much higher in 11. Only 10 of the lower ones were converged saddles that lead to the products, and those were at most 0.5 eV lower.", "As a test of the program alone, VASP made r²SCAN+rVV10 single points on the same structures for 1099 steps of smaller fragments without spin. Its barriers differed from our DFT code's by a mean 0.004 eV (0.6% of their mean size), and by at most 0.03."], "outcome": "The top is a saddle that was converged on DFT's forces, with a negative curvature along its mode. DFT relaxations from its two sides gave the structures before and after it. Those could stop at 0.05 eV/Å, so either may be a shelf and no true minimum.", "top_above_the_reactants_eV": {"rev-vdW-DF2": 0.56, "r²SCAN+rVV10": 0.62, "optB88-vdW": 0.57, "RPBE": 0.33, "range": "0.29 eV, 56% of their mean size (0.06 eV without RPBE)"}, "reaction_energy_eV": {"rev-vdW-DF2": -0.59, "r²SCAN+rVV10": -0.58, "optB88-vdW": -0.58, "RPBE": -0.68, "range": "0.10 eV, 16% of their mean size (0.01 eV without RPBE)", "signs": "agree"}, "rates": {"about": "By transition-state theory, at kT/h over the highest in free energy of the top and the two sides, with no tunnelling, diffusion or count of equivalent paths. Where two fragments meet, a constant is per site, and is to be multiplied by both coverages. The adsorbate's atoms vibrate harmonically on a rigid slab, with imaginary modes and those under 50 cm⁻¹ raised to that, which understates the entropy of what is loosely bound.", "°C": [200, 300, 400], "forward": {"rev-vdW-DF2_zero_point_change_to_the_top_eV": -0.07, "rev-vdW-DF2_prefactor_over_the_top_at_300_°C_per_s": "3.7e+13", "log10_rate_constant_per_s": {"rev-vdW-DF2": [8.3, 9.3, 9.9], "r²SCAN+rVV10": [7.6, 8.7, 9.5], "optB88-vdW": [8.1, 9.1, 9.8], "RPBE": [10.7, 11.3, 11.7], "range": [3.1, 2.6, 2.2], "range_without_RPBE": [0.7, 0.6, 0.4]}}, "backward": {"rev-vdW-DF2_zero_point_change_to_the_top_eV": -0.02, "rev-vdW-DF2_prefactor_over_the_top_at_300_°C_per_s": "9.3e+12", "log10_rate_constant_per_s": {"rev-vdW-DF2": [1.0, 3.1, 4.6], "r²SCAN+rVV10": [0.3, 2.6, 4.1], "optB88-vdW": [0.9, 3.0, 4.5], "RPBE": [2.4, 4.3, 5.6], "range": [2.1, 1.7, 1.5], "range_without_RPBE": [0.7, 0.5, 0.5]}}}, "in_rev-vdW-DF2": {"apart": {"SiBr2N(CH3)2*": "N to 1 Mo; Si to 2 Mo", "SiBr2*": "Si to 2 Mo", "N(CH3)2*": "N to 2 Mo"}, "along_the_path": {"before": {"eV_against_the_top_on_the_structures_mesh": -0.49, "parting_N5–Si10_Å": 1.97, "bonded": "N to 1 Si; Si to 1 Mo and 1 Si"}, "top": {"eV_against_the_top_on_the_structures_mesh": 0.0, "parting_N5–Si10_Å": 2.82, "bonded": "N to 1 Si; Si to 2 Mo"}, "after": {"eV_against_the_top_on_the_structures_mesh": -0.66, "parting_N5–Si10_Å": 4.13, "bonded": "N to 1 Si; Si to 2 Mo"}}, "at_the_top": {"bonds_to_the_slab_Å": {"N5–Si(s)": [1.83], "Si10–Mo(s)": [2.41, 3.01]}, "own_bonds_Å": {"C1–N5": 1.47, "N5–C6": 1.47, "Si10–Br11": 2.27, "Si10–Br12": 2.26}, "bader_charge_e": -0.79, "bader_charges_e": {"C1": 0.31, "N5": -1.35, "C6": 0.31, "Si10": 1.14, "Br11": -0.64, "Br12": -0.64}, "work_function_eV": {"clean": 4.92, "with_it": 4.55}, "d_band_centre_of_the_bonded_atoms_when_clean_eV": -0.32, "largest_move_of_a_slab_atom_Å": 0.18, "wavenumbers_cm-1": "157i 21 39 46 80 83 97 106 152 157 183 246 276 313 322 386 437 527 898 1022 1058 1106 1118 1196 1380 1401 1406 1424 1426 1441 2869 2873 2925 2957 2981 3004", "structure_Å": "C1 0.00 0.00 2.74; H2 1.03 0.39 2.84; H3 0.04 -0.99 2.27; H4 -0.42 -0.13 3.75; N5 -0.87 0.90 1.98; C6 -1.04 2.15 2.73; H7 -0.12 2.77 2.74; H8 -1.33 1.92 3.77; H9 -1.85 2.76 2.29; Si10 -3.34 -0.29 1.35; Br11 -2.73 -2.11 2.56; Br12 -4.57 0.89 2.84; Si(s) -0.64 1.03 0.18; Mo(s) -2.94 0.40 -0.92; Mo(s) -4.79 -1.60 -0.95"}}, "run_times": ["a search for a fragment's poses with the learned potential PET-MAD (66 atoms): 735 s on 16 vCPUs (Intel Xeon).", "a search for a step's saddles with the learned potential PET-MAD (66 atoms): 1,671 s on 16 vCPUs (AMD EPYC).", "rev-vdW-DF2 search for a saddle and its ends in our DFT code, with the learned potential PET-MAD choosing the steps (66 atoms): 532 s on 16 vCPUs (AMD EPYC).", "rev-vdW-DF2 relaxation of a slab in our DFT code (54 atoms): 20 s on 16 vCPUs (AMD EPYC).", "rev-vdW-DF2 single point on a slab in our DFT code, with a search for lower electronic states, 3 runs (54 to 66 atoms): 17 to 447 s each on 16 vCPUs (AMD EPYC, Intel Xeon).", "r²SCAN+rVV10 single point on a slab in our DFT code, with a search for lower electronic states, 2 runs (54 to 66 atoms): 51 to 183 s each on 16 vCPUs (AMD EPYC).", "optB88-vdW single point on a slab in our DFT code, with a search for lower electronic states, 2 runs (54 to 66 atoms): 41 to 63 s each on 16 vCPUs (Intel Xeon).", "RPBE single point on a slab in our DFT code, with a search for lower electronic states, 2 runs (54 to 66 atoms): 30 to 41 s each on 16 vCPUs (Intel Xeon).", "searches for saddles and their ends with a learned potential, and not DFT (66 atoms): 36 s on one shared H100.", "rev-vdW-DF2 force constants of an adsorbate by finite differences in our DFT code, 2 runs (66 atoms): 424 to 468 s each on 16 vCPUs (AMD EPYC)."]}